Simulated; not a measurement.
{"formula": "CoCl2", "space_group": "R-3m", "property": "relaxed structure and ground state", "method": {"name": "PBE0", "program": "dft", "in_general": "The crystal is relaxed with density functional theory in a plane-wave PAW code, using PBE0, a hybrid functional with a quarter of exact exchange, with spin. DFT starts from a learned potential's guess (PET-MAD or PET-OMat) where that lies near the starting structure, and from the starting structure too where the guess goes far. A few collinear magnetic orders are tried wherever a moment survives, and the relaxation keeps the starting symmetry unless such an order lowers it. All this is at 0 K, for perfectly ordered crystals, without zero-point energy, spin–orbit coupling, a Hubbard U or long-range dispersion forces. Here r²SCAN relaxes each crystal first and searches its magnetic orders. PBE0 then relaxes it again on a coarser k-mesh, and its energy is corrected to the usual mesh by the change that r²SCAN shows between the two. In HSE06, where we tested it, that leaves an error of about 2 meV per atom in an insulator, and up to 20 in a metal. Where both functionals give a crystal no moments and a gap of over 0.15 eV, and r²SCAN shows that the coarser mesh displaces its structure, that is corrected in the same way.", "caveats": ["The hcp Co that was compared keeps the crystal's symmetry. In our tests in HSE06, a state of its d orbitals with lower symmetry lay up to 0.11 eV per atom below that, though still above fcc Co."]}, "notes": ["The hcp Co that was compared keeps the crystal's symmetry. In our tests in HSE06, a state of its d orbitals with lower symmetry lay up to 0.11 eV per atom below that, though still above fcc Co."], "values": {"volume_Å3_per_atom": 24.43, "density_g_per_cm3": 2.94, "formation_energy_eV_per_atom": -1.284, "band_gap_eV": 5.02, "least_direct_gap_eV": 5.08, "magnetic_order": "antiferromagnetic", "net_spin_moment_μB_per_formula_unit": 0.0, "largest_atomic_spin_moment_μB": 2.69}, "structure": {"cell": {"a": 3.581, "c": 19.801}, "sites": [["Co", "3a", 0, 0, 0], ["Cl", "6c", 0, 0, 0.2668]], "relaxed_in": "PBE0", "starting_structure": "a measured one from the Crystallography Open Database", "before_relaxation": {"space_group": "R-3m", "cell": {"a": 3.543, "c": 17.431}, "sites": [["Co", "3a", 0, 0, 0], ["Cl", "6c", 0, 0, 0.25]]}}, "measured": ["Measured at an unlisted temperature: a = 3.543 Å and c = 17.431 Å (Zeitschrift für Kristallographie 88, 136, 1934; COD 1011293). Cells that old were often given in kX units, and so may be 0.2% too short. The relaxed volume is 16.1% larger. In the measured cell, the relaxed fractional coordinates put every atom within 0.30 Å of its measured place. One Co atom's 6 nearest Cl in the measured crystal lie at a mean of 2.51 Å, and in the relaxed one the same atoms lie at a mean of 2.45 Å. Either the calculation or the measurement may be at fault, since published coordinates are often much less sure than the cell."], "notes_on_the_results": {"notes": ["Relaxed CoCl₂: space group R-3m, 3 atoms in the primitive cell, 24.43 Å³ per atom, 2.94 g/cm³", "Neighbours: Co has 6 Cl at 2.45 Å [CoCl₆ octahedron, angles 86 to 94°]. Cl has 3 Co at 2.45 Å. The shortest Co–Co distance is 3.58 Å.", "The strongest bonds, judged by their lengths, form layers, and the shortest contact between those is Cl–Cl at 4.47 Å.", "DFT ends in this structure both from the starting structure and from a learned potential's guess. Those two relaxations were in r²SCAN, from whose result PBE0 went on.", "Formation energy: −1.284 eV per atom, from ferromagnetic fcc Co (space group Fm-3m; PBE0 puts this form 130 meV per atom lower than hcp Co) and Cl₂ molecules.", "Magnetism: undecided, since PBE0 can't rank its best parallel and opposed orders. The results here are for the one that is antiferromagnetic, with no net moment. Spins are parallel out to 6.20 Å, and opposed in all of the Co–Co pairs at 6.92 Å and in none at 7.16 Å. The spins form alternating (001) layers, 6.6 Å apart. The moments within atomic spheres, whose radii are about 0.4 of each atom's shortest bond and so grow with it, are Co ±2.69, Cl ±0.11 μB. r²SCAN searched the magnetic orders from ten collinear starts, and its best with opposed spins was then relaxed in PBE0, as were parallel spins. In PBE0 it lies 0.1 meV per Co below them, give or take 12 on these k-meshes, which is too little to rank them. The order that can't be ranked against this one has a net moment. So that difference isn't given as the energy between orders. In r²SCAN itself, the best order with opposed spins lies 0.9 meV per Co below parallel spins.", "r²SCAN had relaxed the crystal to 21.71 Å³ per atom.", "Band gap (PBE0): 5.02 eV, indirect. The least direct gap is 5.08 eV. That is in the zone of the magnetic cell, which is twice as large as the crystal's primitive cell and folds its bands. On this structure r²SCAN's gap is 1.60 eV, and its least direct gap is 1.67 eV."]}, "run_times": {"this_calculation": ["r²SCAN single point, 19 runs: from 2 s (3 atoms, 108 k-points, light settings) to 29 s (12 atoms, 32 k-points, spin-polarised, light settings) on 4 vCPUs (Intel Xeon), summing to 3.3 min.", "r²SCAN relaxation, 4 runs (3 atoms, spin-polarised): from 8 s (196 k-points, 2 steps) to 36 s (196 k-points, 11 steps) on 4 vCPUs (Intel Xeon), summing to 83 s.", "r²SCAN relaxation (6 atoms, 392 k-points, spin-polarised, 6 steps): 22 s on 16 vCPUs (Intel Xeon).", "PBE0 single point, 4 runs (spin-polarised): from 14 s (3 atoms, 98 k-points) to 93 s (6 atoms, 49 k-points) on 16 vCPUs (Intel Xeon), summing to 3.3 min.", "PBEsol+U single point, 4 runs (spin-polarised): from 2 s to 3 s (both of those: 6 atoms, 16 k-points) on 4 vCPUs (Intel Xeon), summing to 9 s.", "PBEsol+U search for the lowest filling of the orbitals, 2 runs (spin-polarised, light settings): 4 s (3 atoms, 32 k-points) and 5 s (6 atoms, 16 k-points) on 4 vCPUs (Intel Xeon).", "PBE0 relaxation, 4 runs (spin-polarised): from 17 s (3 atoms, 81 k-points, 2 steps) to 7.0 min (3 atoms, 98 k-points, 12 steps) on 16 vCPUs (Intel Xeon), summing to 12 min.", "r²SCAN single point with band energies, 2 runs (6 atoms, 289 k-points, spin-polarised): 18 s (bands at 20 k-points) and 22 s (bands at 61 k-points) on 4 vCPUs (Intel Xeon).", "PBE0 single point with band energies (6 atoms, 64 k-points, bands at 4 k-points, spin-polarised): 42 s on 16 vCPUs (Intel Xeon).", "Together these used 4.8 vCPU-hours."]}}